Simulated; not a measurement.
{"step": "NO* → N* + O*", "face": "CoSi(100)", "about": "Part of a network of reactions for the thermal atomic layer deposition of CoSi on itself. The slab was cut from the crystal at rev-vdW-DF2's lattice (a = 4.419 Å), and is 7.5 Å thick, with its lowest 50% of atoms held and Co and Si outermost. In rev-vdW-DF2 it had the lowest surface energy, by only 1 to 3%, of 29 endings of 6 low-index faces that aren't polar, each in its smallest cell, at chemical potentials midway between those of the film's equilibria with its two neighbouring solids. In rev-vdW-DF2's tests of this slab with Cl, CO and an adatom, a finer k-mesh than the energies' moved an energy of adsorption by up to 0.008 eV (0.5%), a wider cell (where the site was the same) by 0.005 eV (0.3%), and more held layers by 0.01 eV (0.7%), where the percentages are of those energies' mean size. The clean slab has no moment in rev-vdW-DF2, but r²SCAN+rVV10 has a magnetic state that is 20 meV an atom lower, which isn't used.", "method": "Plane-wave PAW DFT in our DFT code. rev-vdW-DF2 made the structures and vibrations, from starts that learned potentials proposed, and r²SCAN+rVV10, optB88-vdW and RPBE are single points on those structures. optB88-vdW is close kin to rev-vdW-DF2, so their agreement shows little, and RPBE has no dispersion, so it binds large fragments too weakly. A star marks what is adsorbed. Each fragment is alone in its cell on a clean face, where a film that grows is crowded and rough. Energies are electronic, with no zero-point energy unless they say so. The slab is Co48Si48, with its lowest 48 atoms held, in a cell of 1.17 nm² by 22.5 Å, with a dipole correction. Its k-mesh is 2×2 shifted for structures and 3×3 for energies, which are extrapolated from a Gaussian smearing of 0.2 eV. Each energy had a search for lower electronic states. rev-vdW-DF2's also tested for a magnet, and the other methods have spin only where it found one. Wavenumbers are with the slab held still, so by the reduced mass the stretch of a bond to one of its atoms is too low, by up to about half where that atom is much the lighter. Reactants and products are each at their lowest found, and apart, from runs that aren't among those timed here. Atoms count as bonded within 1.22 times the sum of their covalent radii plus 0.1 Å, and hollows of different stacking aren't told apart.", "search": "The learned potential PET-MAD began 18 scans and 40 guesses with the bonds half made, and refined the lowest, which it also tried at 24 other places. Another learned potential climbed from 32 copies of the lowest tops. DFT tried 4 of the lowest paths, and a lower one may exist. Moves between sites and conformers are taken to be faster than the step. One calculator jumped between all these structures, which is the likely cause of any warning on its trajectory's energy.", "known_errors": ["Against 15 barriers of small molecules on Ru, Rh, Ir and NiAl, derived from measurements (three are those of functionals that match molecular beams, one of them RPBE), the mean absolute error was 0.41 eV (46% of the mean size) in rev-vdW-DF2, 0.50 (55%) in r²SCAN+rVV10, 0.35 (39%) in optB88-vdW and 0.16 (18%) in RPBE. On average rev-vdW-DF2 put the 7 from the gas 0.56 eV (77%) too low, the 5 splittings on the surface 0.29 eV (31%) too low and the 3 recombinations 0.28 eV (22%) too high. In rev-vdW-DF2, 29 differences between them of over 0.2 eV (0.87 on average) were 58% off, and 86% had the right sign. So rev-vdW-DF2 missed our pass mark (0.2 eV and 25%, with differences under 50% off and 85% right in sign). RPBE met it. Trends between faces are barely tested. No measured case had a halogen, a precursor or a large ligand, or was on Mo or a silicide.", "A random 162 steps were searched again on PET-MAD alone, about three times as hard and from another seed. In rev-vdW-DF2 its top was over 0.1 eV lower (about 14% of a typical barrier) in 24, and that much higher in 11. Only 10 of the lower ones were converged saddles that lead to the products, and those were at most 0.5 eV lower.", "As a test of the program alone, VASP made r²SCAN+rVV10 single points on the same structures for 1099 steps of smaller fragments without spin. Its barriers differed from our DFT code's by a mean 0.004 eV (0.6% of their mean size), and by at most 0.03."], "outcome": "The top is a saddle that was converged on DFT's forces, with a negative curvature along its mode. DFT relaxations from its two sides gave the structures before and after it. Those could stop at 0.05 eV/Å, so either may be a shelf and no true minimum.", "top_above_the_reactants_eV": {"rev-vdW-DF2": 0.94, "r²SCAN+rVV10": 0.88, "optB88-vdW": 0.87, "RPBE": 1.24, "range": "0.37 eV, 38% of their mean size (0.07 eV without RPBE)"}, "reaction_energy_eV": {"rev-vdW-DF2": -1.33, "r²SCAN+rVV10": -1.61, "optB88-vdW": -1.51, "RPBE": -0.88, "range": "0.73 eV, 55% of their mean size (0.28 eV without RPBE)", "signs": "agree"}, "rates": {"about": "By transition-state theory, at kT/h over the highest in free energy of the top and the two sides, with no tunnelling, diffusion or count of equivalent paths. Where two fragments meet, a constant is per site, and is to be multiplied by both coverages. The adsorbate's atoms vibrate harmonically on a rigid slab, with imaginary modes and those under 50 cm⁻¹ raised to that, which understates the entropy of what is loosely bound.", "°C": [200, 300, 400], "forward": {"rev-vdW-DF2_zero_point_change_to_the_top_eV": -0.07, "rev-vdW-DF2_prefactor_over_the_top_at_300_°C_per_s": "4.9e+11", "log10_rate_constant_per_s": {"rev-vdW-DF2": [2.4, 4.0, 5.2], "r²SCAN+rVV10": [3.0, 4.5, 5.6], "optB88-vdW": [3.1, 4.6, 5.7], "RPBE": [-0.8, 1.4, 2.9], "range": [3.9, 3.2, 2.8], "range_without_RPBE": [0.7, 0.6, 0.5]}}, "backward": {"rev-vdW-DF2_zero_point_change_to_the_top_eV": -0.03, "rev-vdW-DF2_prefactor_over_the_top_at_300_°C_per_s": "7.1e+12", "log10_rate_constant_per_s": {"rev-vdW-DF2": [-11.1, -6.9, -3.9], "r²SCAN+rVV10": [-13.4, -8.8, -5.6], "optB88-vdW": [-12.2, -7.8, -4.7], "RPBE": [-9.4, -5.5, -2.7], "range": [4.0, 3.3, 2.9], "range_without_RPBE": [2.3, 1.9, 1.7]}}}, "in_rev-vdW-DF2": {"apart": {"NO*": "N to 1 Co", "N*": "N to 1 Co and 2 Si", "O*": "O to 1 Co and 2 Si"}, "along_the_path": {"before": {"eV_against_the_top_on_the_structures_mesh": -0.05, "parting_N1–O2_Å": 1.45, "bonded": "N to 1 Co and 1 Si; O to 1 Co and 1 Si"}, "top": {"eV_against_the_top_on_the_structures_mesh": 0.0, "parting_N1–O2_Å": 1.62, "bonded": "N to 1 Co and 2 Si; O to 1 Co and 1 Si"}, "after": {"eV_against_the_top_on_the_structures_mesh": -2.03, "parting_N1–O2_Å": 2.78, "bonded": "N to 2 Co and 2 Si; O to 1 Co and 1 Si"}}, "at_the_top": {"bonds_to_the_slab_Å": {"N1–Si(s)": [1.83, 2.33], "N1–Co(s)": [1.88], "O2–Si(s)": [1.75], "O2–Co(s)": [1.97]}, "own_bonds_Å": {"N1–O2": 1.62}, "bader_charge_e": -1.9, "bader_charges_e": {"N1": -0.94, "O2": -0.96}, "work_function_eV": {"clean": 4.79, "with_it": 5.06}, "d_band_centre_of_the_bonded_atoms_when_clean_eV": -1.05, "moment_of_the_cell_μB": 0.47, "largest_move_of_a_slab_atom_Å": 0.18, "wavenumbers_cm-1": "367i 265 324 444 530 590", "structure_Å": "N1 0.00 0.00 0.99; O2 1.51 -0.50 1.33; Si(s) -0.46 -0.81 -0.58; Si(s) -1.01 1.86 0.01; Co(s) 1.29 0.94 0.00; Si(s) 2.23 -1.45 0.05"}}, "doubts": ["Some of these results are doubtful; see the notes after them."], "notes_on_the_results": {"doubts": ["N* has a moment, but r²SCAN+rVV10 would make the whole slab a magnet. So that method ran without spin, and its energy includes rev-vdW-DF2's change with spin, of -0.01 eV.", "The top has a moment, but r²SCAN+rVV10 would make the whole slab a magnet. So that method ran without spin, and its energy includes rev-vdW-DF2's change with spin, of -0.01 eV."]}, "run_times": ["a search for a fragment's poses with the learned potential PET-MAD (98 atoms): 158 s on 16 vCPUs (AMD EPYC).", "a search for a step's saddles with the learned potential PET-MAD (98 atoms): 2,169 s on 16 vCPUs (AMD EPYC).", "rev-vdW-DF2 search for a saddle and its ends in our DFT code, with the learned potential PET-MAD choosing the steps, 2 runs (98 atoms): 456 to 777 s each on 16 vCPUs (AMD EPYC).", "rev-vdW-DF2 relaxation of a slab in our DFT code (96 atoms): 26 s on 16 vCPUs (AMD EPYC).", "rev-vdW-DF2 single point on a slab in our DFT code, with a search for lower electronic states, 4 runs (96 to 98 atoms): 20 to 821 s each on 16 vCPUs (AMD EPYC).", "r²SCAN+rVV10 single point on a slab in our DFT code, with a search for lower electronic states, 2 runs (96 to 98 atoms): 140 to 223 s each on 16 vCPUs (AMD EPYC).", "optB88-vdW single point on a slab in our DFT code, with a search for lower electronic states, 2 runs (96 to 98 atoms): 38 to 3,238 s each on 16 vCPUs (AMD EPYC).", "RPBE single point on a slab in our DFT code, with a search for lower electronic states, 2 runs (96 to 98 atoms): 33 to 1,062 s each on 16 vCPUs (AMD EPYC).", "searches for saddles and their ends with a learned potential, and not DFT (98 atoms): 11 s on one shared H100.", "rev-vdW-DF2 force constants of an adsorbate by finite differences in our DFT code (98 atoms): 257 s on 16 vCPUs (AMD EPYC)."]}